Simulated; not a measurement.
{"formula": "V3FeRh2", "space_group": "Cmmm", "property": "electric field gradients and quadrupole couplings", "method": {"name": "r²SCAN", "program": "dft", "known_error": "In our tests on 74 crystals, none a known magnet or with a U, 83 quadrupole couplings lay typically 10% from the measured ones, but small ones can be far off, and in four salts with nearly degenerate d orbitals Fe's Mössbauer splittings were mostly 1.6 to 3 times too large."}, "notes": ["The gradients are for atoms at rest. Vzz is the tensor's principal value of largest size. A coupling is the size of eQVzz/h, for the isotope's tabulated quadrupole moment Q (Stone, IAEA, INDC(NDS)-0833, 2021). A site's number counts its element's sites in the structure's order.", "The gradients are those of the magnetic state, whose order, uneven filling of the orbitals or slight distortion can give a site a gradient or an asymmetry that the structure's symmetry forbids. Where it makes a site's atoms differ, the largest is given. An NQR line leaves out the hyperfine field of that order, which would split it.", "The remaining notes are on the crystal's structure and ground state.", "r²SCAN puts the magnetic metals Cr, Fe and Co too low in energy beside many of their compounds, so one that has been made can seem unstable, most of all where that element is among its competing phases.", "r²SCAN can give a metal moments that are too large, or that the real one lacks, and can choose the wrong order."], "caution": "Some of these results are doubtful; see the notes after them.", "structure": {"cell": {"a": 3.932, "b": 11.825, "c": 6.902}, "sites": [["V", "4k", 0, 0, 0.2487], ["V", "8n", 0, 0.3303, 0.2409], ["Fe", "4i", 0, 0.1649, 0], ["Rh", "2b", 0.5, 0, 0], ["Rh", "2c", 0.5, 0, 0.5], ["Rh", "4j", 0, 0.167, 0.5]], "relaxed_in": "r²SCAN", "starting_structure": "a calculated one from the Alexandria database"}, "values": {"sites": {"V1": {"Vzz_1e21_V_per_m2": 0.34, "asymmetry": 0.36, "Vzz_axis": "along a", "isotope": "51V", "quadrupole_coupling_size_MHz": 0.429, "highest_NQR_line_MHz": 0.091}, "V2": {"Vzz_1e21_V_per_m2": 0.29, "asymmetry": 0.91, "Vzz_axis": "along its bonds to Fe and Rh", "isotope": "51V", "quadrupole_coupling_size_MHz": 0.364, "highest_NQR_line_MHz": 0.071}, "Fe": {"Vzz_1e21_V_per_m2": -0.34, "asymmetry": 0.39}, "Rh1": {"Vzz_1e21_V_per_m2": 4.53, "asymmetry": 0.27}, "Rh2": {"Vzz_1e21_V_per_m2": 3.78, "asymmetry": 0.1}, "Rh3": {"Vzz_1e21_V_per_m2": 3.28, "asymmetry": 0.03}}}, "ground_state": {"method": "r²SCAN", "program": "dft", "energy_above_hull_meV_per_atom": 136, "magnetic_order": "antiferromagnetic"}, "notes_on_the_results": {"notes": ["By Löwdin's projections, V1's d orbitals hold 3.84 electrons, and dxy + dx²−y² − (dxz + dyz)/2 − dz² is +0.02, with z along the axis of Vzz; V2's d orbitals hold 3.86 electrons, and dxy + dx²−y² − (dxz + dyz)/2 − dz² is 0.00, with z along the axis of Vzz. These counts move charge from anions to cations, so they compare only between sites with like neighbours, and to about 0.03 electron. A positive imbalance makes Vzz more positive, but uneven p orbitals, which aren't counted, often outweigh it.", "At Fe, Rh1, Rh2 and Rh3, a coarser mesh of k-points may change the gradient by up to a quarter, or by 0.04 × 10²¹ V/m² where it is small.", "Where the asymmetry is near 1, Vzz's sign and axis say little."]}, "run_times": {"this_property": ["r²SCAN single point with electric field gradients, 2 runs (24 atoms, spin-polarised): 48 s (324 k-points) and 3.2 min (576 k-points) on 16 vCPUs.", "r²SCAN single point (24 atoms, 324 k-points, spin-polarised): 3.2 min on 16 vCPUs (Intel Xeon).", "Together these used 1.9 vCPU-hours."]}}